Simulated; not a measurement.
{"formula": "Y5AlS4", "space_group": "I4/m", "property": "orbital make-up of the electronic states", "method": {"name": "r²SCAN, with Löwdin's projections of the states", "program": "our DFT code", "known_error": "In our tests on 61 crystals, our DFT code and VASP agreed within 0.05 eV on a centre and 1 point on a share nine times in ten, but another choice of orbitals often changes a share by 10 to 60% of itself, and typically moves a centre by 0.1 eV, or by 0.3 for an early metal's d and 0.7 for a metal's p."}, "notes": ["Our DFT code projects the states on free atoms' orbitals, made orthogonal by Löwdin's method, and our own script averages over energy, so counts and shares are approximate.", "A shell's centre is the mean energy of the middle 80% of its filled states, over all its element's atoms, and its marks are the means around their 10% and 90% points. Its count includes its share of the bonds, so a formally empty shell has one too.", "Energies are from the Fermi level, and states are counted down to −17 eV. A shell may have gaps between its marks, so its centre is a mean and needn't be a level. Weight in a distant band can pull a mark far out, and the centre too.", "Densities of states are of both spins, and are converged to about 5%, except beside narrow peaks and in dips. Those at the Fermi level are averaged over about 0.1 eV, so beside a steep edge they take in its tail.", "The rest of the states lies in shells that aren't named, such as most elements' outer s, or in no orbital, as between the atoms. Most metals' empty p shells aren't projected on, so their neighbours' counts and shares take in part of that weight.", "The d shell of Y is wide enough to take in part of the neighbours' states, so its weight in the filled states and at the Fermi level can be too high."], "values": {"filled_shells": {"Y 4d": {"electrons_per_atom": 2.1, "centre_eV": null, "lower_mark_eV": null, "upper_mark_eV": -0.6}, "Al 3p": {"electrons_per_atom": 2.5, "centre_eV": -1.29, "lower_mark_eV": -3.6, "upper_mark_eV": -0.6}, "S 3p": {"electrons_per_atom": 4.7, "centre_eV": -5.16, "lower_mark_eV": -6.2, "upper_mark_eV": -4.4}}, "states_at_the_fermi_level_per_eV_per_atom": 0.3, "mean_states_per_eV_per_atom_in_ranges_from_the_fermi_level": {"−1.5 to 0 eV": 0.42, "−0.3 to 0 eV": 0.26, "0 to 0.3 eV": 0.34, "0 to 1.5 eV": 0.5}, "shares_at_the_fermi_level_percent": {"Y 4d": 75, "Al 3p": 10, "S 3p": 8, "the rest": 7}, "states_at_the_fermi_level_per_eV_per_atom_of_its_element": {"Y 4d": 0.45, "Al 3p": 0.29, "S 3p": 0.059}}, "structure": {"cell": {"a": 8.93, "c": 5.628}, "sites": [["Y", "2a", 0, 0, 0], ["Y", "8h", 0.1968, 0.399, 0], ["Al", "2b", 0, 0, 0.5], ["S", "8h", 0.1003, 0.697, 0]], "relaxed_in": "r²SCAN", "starting_structure": "a calculated one from the Alexandria database"}, "ground_state": {"method": "r²SCAN", "program": "our DFT code", "energy_above_hull_meV_per_atom": 34, "magnetic_order": "none"}, "notes_on_the_results": {"notes": ["Part of Y 4d lies far down, among the s bands, which pull its lower mark down to −9.7 eV, and can pull its centre too, which comes out at −3.43 eV, so neither is given as a value.", "Within 1.5 eV of the Fermi level the density of states, per eV and atom and averaged over about 0.1 eV, is highest (0.84) at −1.30 eV. It stays above half of that from −1.73 to −1.02 eV, which reaches beyond those 1.5 eV. Within 1.5 eV of the Fermi level it is lowest (0.22) at −0.45 eV."]}, "run_times": {"this_property": ["Our DFT code, r²SCAN single point with density of states (10 atoms, 8×8×8 k-mesh, 14×14×14 k-mesh for the density of states): 27 s on 16 vCPUs (AMD EPYC)."]}}